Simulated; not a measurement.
{"formula": "CaZr2Pt2", "space_group": "I4/mmm", "property": "orbital make-up of the electronic states", "method": {"name": "r²SCAN, with Löwdin's projections of the states", "program": "our DFT code", "known_error": "In our tests on 61 crystals, our DFT code and VASP agreed within 0.05 eV on a centre and 1 point on a share nine times in ten, but another choice of orbitals often changes a share by 10 to 60% of itself, and typically moves a centre by 0.1 eV, or by 0.3 for an early metal's d and 0.7 for a metal's p."}, "notes": ["Our DFT code projects the states on free atoms' orbitals, made orthogonal by Löwdin's method, and our own script averages over energy, so counts and shares are approximate.", "A shell's centre is the mean energy of the middle 80% of its filled states, over all its element's atoms, and its marks are the means around their 10% and 90% points. Its count includes its share of the bonds, so a formally empty shell has one too.", "Energies are from the Fermi level, and states are counted down to −12 eV, or −17 for Zr 4d. A shell may have gaps between its marks, so its centre is a mean and needn't be a level. Weight in a distant band can pull a mark far out, and the centre too.", "Densities of states are of both spins, and are converged to about 5%, except beside narrow peaks and in dips. Those at the Fermi level are averaged over about 0.1 eV, so beside a steep edge they take in its tail.", "The rest of the states lies in shells that aren't named, such as most elements' outer s, or in no orbital, as between the atoms. Most metals' empty p shells aren't projected on, so their neighbours' counts and shares take in part of that weight.", "The empty d shell of Ca is projected on for the shares, and not for the counts.", "The d shell of Ca is wide enough to take in part of the neighbours' states, so its weight at the Fermi level can be too high.", "These states are calculated without spin–orbit coupling, which would split Pt 5d."], "values": {"filled_shells": {"Zr 4d": {"electrons_per_atom": 3.2, "centre_eV": -2.58, "lower_mark_eV": -4.9, "upper_mark_eV": -0.5}, "Pt 5d": {"electrons_per_atom": 8.9, "centre_eV": -4.33, "lower_mark_eV": -5.1, "upper_mark_eV": -3.1}}, "states_at_the_fermi_level_per_eV_per_atom": 0.45, "mean_states_per_eV_per_atom_in_ranges_from_the_fermi_level": {"−1.5 to 0 eV": 0.53, "−0.3 to 0 eV": 0.29, "0 to 0.3 eV": 0.61, "0 to 1.5 eV": 1.05}, "shares_at_the_fermi_level_percent": {"Zr 4d": 46, "Ca 3d": 16, "Pt 5d": 8, "the rest": 29}, "states_at_the_fermi_level_per_eV_per_atom_of_its_element": {"Ca 3d": 0.37, "Zr 4d": 0.52, "Pt 5d": 0.095}}, "structure": {"cell": {"a": 4.652, "c": 10.659}, "sites": [["Ca", "2a", 0, 0, 0], ["Zr", "4d", 0, 0.5, 0.25], ["Pt", "4e", 0, 0, 0.3775]], "relaxed_in": "r²SCAN", "starting_structure": "a calculated one from the Open Quantum Materials Database"}, "ground_state": {"method": "r²SCAN", "program": "our DFT code", "energy_above_hull_meV_per_atom": 60, "magnetic_order": "none"}, "notes_on_the_results": {"notes": ["Within 1.5 eV of the Fermi level the density of states, per eV and atom and averaged over about 0.1 eV, is highest (1.86) at +1.20 eV. Within 1.5 eV of the Fermi level it is lowest (0.24) at −0.20 eV."]}, "run_times": {"this_property": ["Our DFT code, r²SCAN single point with density of states, 2 runs (5 atoms, 8×8×8 k-mesh, 16×16×16 k-mesh for the density of states): 45 to 65 s each on 4 vCPUs (Intel Xeon).", "Of these, the runs added for the analysis of the shells (methods run: r²SCAN) used 4.3 vCPU-minutes.", "Of these, the runs added for the analysis of the Fermi level (methods run: r²SCAN) used 3.0 vCPU-minutes.", "A calculation may also rest on runs that weren't added for it."]}}